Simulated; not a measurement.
{"formula": "RbTiO(PO4)", "space_group": "Pna2_1", "property": "point defect", "of": {"defect": "interstitial Rb"}, "method": {"name": "HSE06 supercell at one k-point, with the atoms held where r²SCAN left them after a search in PBEsol, and corrected for its size", "program": "VASP 6.6.1, with our DFT code for the band gap and the permittivities, and pydefect 0.10.1 for the correction"}, "notes": ["Charges from +1 to −1 were calculated, in a supercell of 128 atoms whose images lie 12.4 Å apart. There, at one mean-value k-point, away from Γ, VASP relaxed six defect structures with PBEsol, and then, with r²SCAN, the best at each charge that the defect held. A relaxation stops, often at its first step in the second functional, once it is predicted to gain under 4 meV more in the first or 8 meV in the second, and that gain is counted. One that runs out of steps may have up to 50 meV left. The size correction (after Kumagai and Oba) uses a static permittivity of 13 to 28 by axis.", "Only its likeliest places were calculated, so a lower one may have been missed. Only the nearest neighbours are listed, so longer bonds may be left out.", "In such a compound of Ti, HSE06's gap may be too wide as well as too narrow, and the levels' depths err with it.", "The remaining notes are on the crystal's structure and ground state.", "In a wide-gap oxide of Ti, V, Nb, Ta, Mo or W, the gap in r²SCAN is typically 0 to 15% below the measured edge of absorption, by our tests."], "caution": "Some of these results are doubtful; see the notes after them.", "structure": {"cell": {"a": 12.981, "b": 6.525, "c": 10.551}, "sites": [["Rb", "4a", 0.1064, 0.1912, 0], ["Rb", "4a", 0.1165, 0.7828, 0.2487], ["Ti", "4a", 0.1287, 0.4986, 0.5675], ["Ti", "4a", 0.2466, 0.7622, 0.817], ["P", "4a", 0.0004, 0.3351, 0.3123], ["P", "4a", 0.1799, 0.0029, 0.5602], ["O", "4a", 0.0138, 0.4804, 0.4244], ["O", "4a", 0.0139, 0.5388, 0.6894], ["O", "4a", 0.095, 0.8035, 0.8337], ["O", "4a", 0.0978, 0.203, 0.292], ["O", "4a", 0.1133, 0.1922, 0.5887], ["O", "4a", 0.1141, 0.8136, 0.5301], ["O", "4a", 0.2208, 0.4589, 0.4306], ["O", "4a", 0.2227, 0.5511, 0.6837], ["O", "4a", 0.249, 0.4596, 0.1742], ["O", "4a", 0.2488, 0.5438, 0.9449]], "relaxed_in": "r²SCAN", "starting_structure": "a measured one from the Crystallography Open Database"}, "values": {"host_band_gap_eV": 4.79, "stable_charges": [1, 0], "further_charges_may_be_stable": true, "transition_levels": [{"charges": "+1/0", "above_valence_band_eV": 3.9, "below_conduction_band_eV": 0.89}]}, "ground_state": {"method": "r²SCAN", "program": "our DFT code", "energy_above_hull_meV_per_atom": 0, "magnetic_order": "none"}, "notes_on_the_results": {"notes": ["VASP then ran HSE06 on two of the defect's structures and on the perfect cell, with the atoms held. Those are the states that were stable in r²SCAN or might become so, and the hybrid hasn't tested any other charge. The valence-band top is the perfect cell's highest level, moved by r²SCAN's step from its k-point to the true top, and the gap of 4.8 eV is HSE06's by our DFT code.", "As the Fermi level rises through the gap, the defect's charge goes from +1 to 0. (+1/0) lies 3.90 eV above the valence-band top and 0.89 eV below the conduction-band bottom. No negative state was found to be stable in the gap (but no starting structure put a second electron into the first one's distortion).", "Counting from the valence-band top, the study from r²SCAN's energies, in the same gap, has (+1/0) at 3.74 eV. That study's energy at a charge of 0 isn't plain r²SCAN's, whose self-interaction tends to spread a carrier. The trapped electron's energy is taken from its orbital, as calculated in the same structure without that carrier.", "At a charge of +1, it has 8 O at 2.69 to 2.98 Å and 1 Rb at 3.04 Å, and one Rb atom has moved 1.4 Å away from it. At a charge of 0, with one unpaired electron and 93% of the atoms' spin on one Ti, it has 8 O at 2.71 to 2.93 Å and 1 Rb at 3.03 Å, and one Rb atom has moved 1.5 Å away from it.", "At a charge of 0, HSE06 leaves a force of 0.9 eV/Å, net of any in the perfect cell, on an atom, so that state might gain up to some tenths of an eV by relaxing. With self-interaction taken out, the study in r²SCAN traps an electron 1.04 eV from the conduction-band bottom, at a charge of 0. Methods can differ by half an eV or more on such a carrier, even on one structure."], "on_the_method": {"known_error": "This sort of defect wasn't checked systematically, but donors' levels deeper than 0.1 eV were 0.3 eV from measured ones on average, and anion vacancies' 0.5 eV."}}, "run_times": {"this_property": ["Our DFT code, r²SCAN single point (64 atoms, 12 k-points): 22 s on 4 vCPUs (AMD EPYC).", "Our DFT code, HSE06 single point (64 atoms, 8 k-points): 4.4 min on 32 vCPUs (Intel Xeon).", "Our DFT code, r²SCAN single point with band energies (64 atoms, 45 k-points, bands at 4 k-points): 23 s on 16 vCPUs (AMD EPYC).", "Our DFT code, r²SCAN DFPT Γ-point phonons, permittivity and Born charges with their ground state (64 atoms, 12 k-points, further k-points of its own for the field's response): 13 min on 16 vCPUs (Intel Xeon).", "pydefect, finite-size charge corrections, 15 runs: 2 to 3 s each on 4 vCPUs, summing to 34 s.", "Its runs, timed or not, include those on the perfect crystal, and the semilocal search for the defect's structures."]}}